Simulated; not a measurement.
{"formula": "HfV2O6", "space_group": "Cm", "property": "phonon spectrum", "method": {"name": "harmonic phonons by finite displacements in r²SCAN+U", "program": "Our DFT code for the forces and phonopy 4.13 for the interpolation, with our own scripts for the force constants and sums", "known_error": "In our tests of r²SCAN, 11 of 136 crystals with a measured structure had an imaginary mode, and in 7 crystals whose lowest mode was at 20i to 73i cm⁻¹, VASP's lay within 9 cm⁻¹ of it."}, "notes": ["The force constants are from frozen waves at 8 distinct wavevectors, on a superlattice that is at least 7 Å across.", "Its magnetic state has less symmetry than its space group, as has any distortion that comes with it, which can split modes, and where it makes two kinds of one named point, the softer is listed.", "The LO–TO splitting is from Born charges and ε∞ found by perturbation theory in our DFT code with PBEsol+U, on the crystal as relaxed in PBEsol+U, with a U of 2.4 eV on V, so the longitudinal modes and the highest frequency are less sure than the rest.", "The optical frequencies at Γ are without the shift of the longitudinal modes.", "The zone's boundary is listed only where a wave doubles the cell.", "A negative frequency is an imaginary one.", "Wavevectors q are in the reciprocal axes of the conventional cell.", "The values leave out spin–orbit coupling.", "The remaining notes are on the crystal's structure and ground state.", "r²SCAN+U can choose the wrong magnetic order, or give one to a crystal that really has none.", "A U can give moments to a compound with one d electron that really has none, as it does the metal SrVO₃, and VO₂, whose ions really pair."], "caution": "Some of these results are doubtful; see the notes after them.", "structure": {"cell": {"a": 9.669, "b": 3.629, "c": 6.523, "beta": 118.2}, "sites": [["Hf", "2a", 0, 0, 0], ["V", "2a", 0.163, 0, 0.608], ["V", "2a", 0.7994, 0, 0.3558], ["O", "2a", 0.0107, 0, 0.6846], ["O", "2a", 0.2335, 0, 0.3482], ["O", "2a", 0.3464, 0, 0.8814], ["O", "2a", 0.6282, 0, 0.0634], ["O", "2a", 0.7077, 0, 0.5732], ["O", "2a", 0.9496, 0, 0.2752]], "relaxed_in": "r²SCAN+U (U = 1 eV on V)", "starting_structure": "a calculated one from the Alexandria database"}, "values": {"has_imaginary_modes": true, "most_imaginary_frequency_cm-1": -59, "most_imaginary_at": "q = (1/2, 1/2, 0)", "highest_frequency_cm-1": 901, "optical_frequencies_at_gamma_cm-1": [96, 112, 198, 208, 216, 250, 258, 276, 280, 333, 347, 376, 382, 425, 465, 505, 506, 511, 595, 599, 705, 717, 722, 830], "highest_longitudinal_frequency_at_gamma_cm-1": 886, "frequencies_at_zone_boundary_cm-1": {"q = (1/2, 1/2, 0)": [-59, 95, 125, 137, 188, 203, 233, 246, 258, 263, 289, 314, 350, 370, 388, 407, 427, 441, 483, 500, 596, 609, 668, 685, 771, 796, 824], "q = (1/2, 1/2, 1/2)": [-54, 108, 120, 155, 168, 203, 223, 232, 272, 289, 311, 313, 329, 367, 380, 418, 437, 440, 490, 505, 587, 603, 670, 704, 729, 809, 828], "q = (1, 0, 1/2)": [57, 62, 110, 131, 143, 196, 199, 212, 257, 295, 299, 314, 324, 354, 380, 382, 389, 476, 488, 504, 534, 599, 645, 717, 732, 772, 901], "q = (1, 0, 0)": [67, 69, 98, 125, 150, 204, 206, 229, 240, 266, 272, 308, 326, 353, 374, 387, 427, 454, 496, 500, 545, 570, 603, 717, 760, 807, 865], "q = (0, 0, 1/2)": [68, 76, 116, 140, 146, 167, 193, 214, 241, 261, 272, 308, 331, 356, 379, 401, 425, 486, 496, 502, 583, 604, 665, 684, 716, 785, 842]}, "dispersion_cm-1": {"(ζ, 0, 0)": {"ζ = 0": [0, 0, 0, 112, 117, 199, 216, 220, 250, 266, 276, 304, 347, 354, 376, 384, 455, 467, 505, 506, 511, 599, 685, 716, 717, 804, 840], "ζ = 1/2*": [60, 67, 92, 124, 138, 195, 216, 226, 232, 267, 276, 315, 330, 343, 381, 390, 436, 463, 497, 502, 505, 602, 642, 717, 744, 804, 854], "ζ = 1": [67, 69, 98, 125, 150, 204, 206, 229, 240, 266, 272, 308, 326, 353, 374, 387, 427, 454, 496, 500, 545, 570, 603, 717, 760, 807, 865]}, "(0, ζ, 0)": {"ζ = 0": [0, 0, 0, 96, 137, 198, 208, 216, 250, 258, 278, 280, 333, 347, 382, 417, 425, 465, 505, 511, 548, 595, 705, 717, 722, 770, 830], "ζ = 1/2*": [-68, 102, 135, 140, 184, 199, 214, 218, 261, 278, 302, 323, 352, 363, 387, 412, 424, 438, 488, 504, 587, 612, 667, 681, 777, 794, 824], "ζ = 1": [67, 69, 98, 125, 150, 204, 206, 229, 240, 266, 272, 308, 326, 353, 374, 387, 427, 454, 496, 500, 545, 570, 603, 717, 760, 807, 865]}, "(0, 0, ζ)": {"ζ = 0": [0, 0, 0, 112, 140, 199, 212, 216, 250, 259, 276, 289, 341, 368, 376, 388, 430, 493, 506, 506, 555, 599, 638, 714, 717, 789, 830], "ζ = 1/4*": [50, 50, 90, 121, 136, 184, 210, 215, 243, 259, 274, 299, 338, 360, 377, 396, 428, 490, 499, 504, 571, 602, 647, 704, 716, 786, 836], "ζ = 1/2": [68, 76, 116, 140, 146, 167, 193, 214, 241, 261, 272, 308, 331, 356, 379, 401, 425, 486, 496, 502, 583, 604, 665, 684, 716, 785, 842]}}, "density_of_states": {"bin_width_cm-1": 50, "percent_of_modes": [2, 4, 8, 6, 10, 9, 9, 9, 8, 5, 4, 4, 4, 4, 4, 4, 4, 1, 0], "percent_imaginary": 1.2}, "mean_frequency_cm-1": null, "zero_point_energy_meV_per_atom": null, "vibrational_entropy_J_per_K_mol_atoms": null, "isochoric_heat_capacity_J_per_K_mol_atoms": null}, "ground_state": {"method": "r²SCAN+U", "program": "our DFT code", "energy_above_hull_meV_per_atom": 70, "magnetic_order": "antiferromagnetic"}, "notes_on_the_results": {"notes": ["There are imaginary modes at 4 of the 8 wavevectors that were calculated. The lowest calculated mode is 59i cm⁻¹ at q = (1/2, 1/2, 0). It has 54% of its kinetic energy on Hf and 41% on O. O moves furthest. So the crystal would distort at 0 K, unless zero-point motion prevents it. Heat can make such a structure stable, which harmonic phonons can't show.", "The sums over the modes don't count as values, since they need every mode to be real. With every imaginary mode, which is 1.2% of all, taken as a real one of the same size, the sums over the zone give a mean frequency of 392 cm⁻¹, a zero-point energy of 72.9 meV per atom, and at 298 K an entropy of 18.3 and a heat capacity of 18.2 J/(K·mol of atoms).", "The forces are those of its calculated antiferromagnetic order at 0 K.", "The dispersion's lines are in the reciprocal axes of the conventional cell, and run from Γ up to the wave that doubles the primitive cell. A point with * is interpolated, which is least sure for the lowest branches, and can make a real mode imaginary. At ζ = 0 the longitudinal modes have their shift for that direction. On a superlattice under 10 Å across, a low mode with * can be off by half or more, as one was in our test of HfVGe. A mode with * that lies below the lowest calculated one may be the interpolation's own error. The moments make some equivalent directions unlike. Each line is only one of those, and its indices don't say which.", "The remaining notes are on the crystal's structure and ground state.", "Another structure of this formula, one from Alexandria in space group C2/m, lies 13 meV per atom below the crystal."]}, "run_times": {"this_property": ["Our DFT code, r²SCAN+U single point, 244 runs (spin-polarised): from 23 s (18 atoms, 144 k-points) to 2.8 min (36 atoms, 72 k-points) on 16 vCPUs, summing to 4.9 h.", "Our DFT code, PBEsol+U single point, 4 runs (18 atoms, spin-polarised): from 13 s (36 k-points, light settings) to 32 s (48 k-points) on 4 vCPUs (AMD EPYC), summing to 84 s.", "Our DFT code, PBEsol+U single point (18 atoms, 200 k-points, spin-polarised): 35 s on 16 vCPUs (AMD EPYC).", "Our DFT code, PBEsol+U search for the lowest filling of the orbitals, 2 runs (18 atoms, 12 k-points, spin-polarised, light settings): 9 to 21 s each on 4 vCPUs (AMD EPYC).", "Our DFT code, PBEsol+U relaxation (18 atoms, 48 k-points, spin-polarised, 8 steps): 27 s on 16 vCPUs (AMD EPYC).", "Our DFT code, PBEsol+U single point with band energies, 3 runs (18 atoms, 200 k-points, spin-polarised): from 39 s (bands at 45 k-points) to 53 s (bands at 190 k-points) on 16 vCPUs (AMD EPYC), summing to 2.2 min.", "Our DFT code, PBEsol+U DFPT permittivity and Born charges with their ground state (18 atoms, 120 k-points, further k-points of its own for the field's response, spin-polarised): 1.9 min on 16 vCPUs (AMD EPYC).", "phonopy, phonon spectrum and thermal properties from given force constants (9 atoms): 8 s on 4 vCPUs (AMD EPYC).", "phonopy, phonon density of states from given force constants (9 atoms): 5 s on 4 vCPUs (AMD EPYC).", "phonopy, phonon dispersion from given force constants (9 atoms): 3 s on 4 vCPUs (AMD EPYC).", "Together these used 79 vCPU-hours."]}}